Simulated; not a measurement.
{"formula": "RbLaSe2", "space_group": "R-3m", "property": "band gap", "method": {"name": "HSE06, without phonons or spin–orbit coupling, but for the values that name the coupling", "program": "dft", "known_error": "In our tests on 150 semiconductors to which it gave 1 to 4 eV, HSE06 missed the measured gap by 0.3 eV on average, and was up to about 1 eV too narrow in ionic ones."}, "notes": ["The change that spin–orbit coupling makes to the gap is from HSE06 made self-consistent with it.", "In our tests on 16 gaps under 4 eV, HSE06 with the coupling was 0.2 eV narrower than measured on average, and it can be 1 eV narrower in an ionic crystal.", "Coordinates of k are in the reciprocal axes of the conventional cell."], "values": {"band_gap_eV": 3.0, "gap_type": "indirect", "valence_top_at": "Γ", "conduction_bottom_at": "zone-boundary point k = (0, 0.5, 1)", "least_direct_gap_eV": 3.38, "least_direct_gap_at": "zone-boundary point k = (0, 0.5, 1)", "band_gap_with_spin_orbit_eV": 2.85, "least_direct_gap_with_spin_orbit_eV": 3.23}, "structure": {"cell": {"a": 4.44, "c": 23.639}, "sites": [["Rb", "3a", 0, 0, 0], ["La", "3b", 0, 0, 0.5], ["Se", "6c", 0, 0, 0.235]], "relaxed_in": "r²SCAN+rVV10", "starting_structure": "a measured one from the Crystallography Open Database"}, "ground_state": {"method": "r²SCAN+rVV10", "program": "dft", "energy_above_hull_meV_per_atom": 0, "band_gap_eV": 2.58, "magnetic_order": "none"}, "run_times": {"this_property": ["HSE06 single point with band energies (4 atoms, 75 k-points, bands at 3 k-points): 11 s on 16 vCPUs (AMD EPYC).", "r²SCAN+SOC single point with band energies (4 atoms, 49 k-points, with a search for the band edges over many further k-points): 9 s on 16 vCPUs (AMD EPYC).", "HSE06+SOC single point with band energies (4 atoms, 75 k-points, bands at 1 k-point): 57 s on 16 vCPUs (AMD EPYC).", "r²SCAN single point, 2 runs (4 atoms): 6 s (75 k-points) and 9 s (338 k-points) on 4 vCPUs (AMD EPYC).", "r²SCAN single point with band energies, 2 runs (4 atoms, 75 k-points): 5 s (bands at 8 k-points) and 11 s (bands at 51 k-points) on 4 vCPUs (AMD EPYC).", "Together these used 23 vCPU-minutes."]}}